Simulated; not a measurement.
{"formula": "NpPd2Ge2", "space_group": "I4/mmm", "property": "electric field gradients and quadrupole couplings", "method": {"name": "r²SCAN", "program": "our DFT code", "known_error": "These runs use our DFT code's usual PAW data, as the ground state did."}, "notes": ["The gradients are for atoms at rest. Vzz is the tensor's principal value of largest size. A coupling is the size of eQVzz/h, for the isotope's tabulated quadrupole moment Q (Stone, IAEA, INDC(NDS)-0833, 2021).", "Spin–orbit coupling is left out, which can move the gradients at and beside Np. In our tests it moved some heavy elements' by next to nothing, and Bi's in Bi₂Se₃ by over half.", "The gradients are those of the magnetic state, whose order, uneven filling of the orbitals or slight distortion can give a site a gradient or an asymmetry that the structure's symmetry forbids. Where it makes a site's atoms differ, the largest is given. An NQR line leaves out the hyperfine field of that order, which would split it.", "The remaining notes are on the crystal's structure and ground state.", "A partly filled 5f shell has several states in r²SCAN, and a calculation can end in one that is up to 0.1 eV per atom above the lowest, with another gap and another ranking of the magnetic orders. In our tests, r²SCAN's volumes for metals with moments on uranium, plutonium or americium ran from 6% too small to 15% too large.", "The ground state's moments on neptunium are the spins alone, without the orbital moments that spin–orbit coupling brings. The real moments on neptunium, and their order, may be quite different, and in many such metals they vanish.", "DFT can miss strong correlation in the 5f bands of neptunium, so the real states at the Fermi level may be quite different.", "r²SCAN can give a metal moments that are too large, or that the real one lacks, and can choose the wrong order."], "caution": "Some of these results are doubtful; see the notes after them.", "values": {"sites": {"Np": {"Vzz_1e21_V_per_m2": null}, "Pd": {"Vzz_1e21_V_per_m2": 1.48, "asymmetry": 0.16, "isotope": "105Pd", "quadrupole_coupling_size_MHz": 23.6, "highest_NQR_line_MHz": 7.05}, "Ge": {"Vzz_1e21_V_per_m2": 5.62, "asymmetry": 0.03, "Vzz_axis": "along c (towards a neighbouring Ge)", "isotope": "73Ge", "quadrupole_coupling_size_MHz": 26.6, "highest_NQR_line_MHz": 4.44}}}, "structure": {"cell": {"a": 4.288, "c": 10.184}, "sites": [["Np", "2a", 0, 0, 0], ["Pd", "4d", 0, 0.5, 0.25], ["Ge", "4e", 0, 0, 0.3797]], "relaxed_in": "r²SCAN", "starting_structure": "a calculated one from the Materials Project"}, "ground_state": {"method": "r²SCAN", "program": "our DFT code", "energy_above_hull_meV_per_atom": 0, "magnetic_order": "antiferromagnetic"}, "notes_on_the_results": {"notes": ["In 10²¹ V/m², Vzz comes out as +2.57 (asymmetry 0.83) at Np. That isn't given as a value, since the f shell may be partly filled, and this calculation can't be relied on for which of its orbitals are filled.", "By Löwdin's projections in our DFT code, Ge's p orbital along the axis of Vzz holds 0.88 electrons, and the two across it 1.04 each on average. These counts move charge from anions to cations, so they compare only between sites with like neighbours, and to about 0.03 electron. In our tests an imbalance of under 0.2 electron followed the gradient poorly.", "The gradient at Pd is what is left of large parts that cancel. In our repeats of gradients over 0.3 × 10²¹ V/m² that passed our other checks, our DFT code's and VASP's sizes differed by over a quarter at 3 of 36 sites of Pd.", "At Pd, a coarser mesh of k-points may change the gradient by up to a quarter, or by 0.04 × 10²¹ V/m² where it is small.", "Where the asymmetry is near 1, Vzz's sign and axis say little.", "The remaining notes are on the crystal's structure and ground state.", "In its magnetic order, a distortion strains the crystal by up to 0.7% and shifts atoms by up to 0.01 Å, which is averaged out in the structure that is given."]}, "run_times": {"this_property": ["Our DFT code, r²SCAN single point with electric field gradients (10 atoms, 2,304 k-points, spin-polarised): 7.1 min on 16 vCPUs (Intel Xeon).", "Our DFT code, r²SCAN single point with electric field gradients on a coarser k-mesh as a check (10 atoms, 1,152 k-points, spin-polarised): 1.9 min on 16 vCPUs (Intel Xeon).", "Our DFT code, r²SCAN single point (10 atoms, 480 k-points, spin-polarised): 5.2 min on 16 vCPUs (AMD EPYC).", "Together these used 3.8 vCPU-hours."]}}